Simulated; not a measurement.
{"formula": "P11H3", "space_group": "Cm", "property": "relaxed structure and formation energy", "method": {"name": "r²SCAN+rVV10", "program": "dft", "known_error": "On layered crystals in our tests, it missed measured formation enthalpies by 0.08 eV per atom and volumes by 1.9% on average. Its competing phases and elements may have used any of our builds. Put on one zero, their energies agreed within 0.13 meV per atom in nine of ten, but about one magnetic run in fifty ended in another state."}, "notes": ["The hull is built from a list of measured and predicted phases of these elements, in the same method. Most of those were relaxed by a learned potential and then loosely by DFT, which in a few left the potential's cell as it was.", "The formation energy leaves out zero-point energy, which matters with so much hydrogen.", "A label such as P1 counts that element's sites, in the structure's order.", "The formation energy is relative to black P (measured enthalpies usually start from red P or else from white P, which lies higher) and H₂ molecules.", "Our list of phases has no other structure of this formula, so none was compared.", "The gap in r²SCAN+rVV10 is typically 20 to 30% too narrow, by our tests."], "structure": {"cell": {"a": 12.483, "b": 7.332, "c": 6.699, "beta": 119.3}, "sites": [["P", "2a", 0, 0, 0], ["P", "2a", 0.3087, 0, 0.9541], ["P", "2a", 0.6157, 0, 0.5569], ["P", "4b", 0.0386, 0.2564, 0.6341], ["P", "4b", 0.0916, 0.2604, 0.006], ["P", "4b", 0.2914, 0.238, 0.1355], ["P", "4b", 0.3463, 0.1556, 0.4888], ["H", "2a", 0.0368, 0, 0.2375], ["H", "2a", 0.4393, 0, 0.0796], ["H", "2a", 0.7366, 0, 0.7492]], "relaxed_in": "r²SCAN+rVV10", "before_relaxation": {"source": "a calculated one from the Open Quantum Materials Database", "space_group": "Cm", "cell": {"a": 12.887, "b": 7.405, "c": 6.723, "beta": 120.29}, "sites": [["P", "2a", 0, 0, 0], ["P", "2a", 0.2956, 0, 0.9435], ["P", "2a", 0.6078, 0, 0.5573], ["P", "4b", 0.0332, 0.2574, 0.6339], ["P", "4b", 0.0902, 0.2597, 0.0101], ["P", "4b", 0.2855, 0.2367, 0.1328], ["P", "4b", 0.3451, 0.1539, 0.4907], ["H", "2a", 0.0382, 0, 0.2411], ["H", "2a", 0.4245, 0, 0.06], ["H", "2a", 0.7261, 0, 0.7581]]}}, "values": {"formation_energy_eV_per_atom": 0.025, "energy_above_hull_meV_per_atom": 35, "cohesive_energy_eV_per_atom": 3.26, "band_gap_eV": 1.51, "gap_is_direct": true, "least_direct_gap_eV": 1.51, "density_g_per_cm3": 2.14, "volume_Å3_per_atom": 19.09, "magnetic_order": "none", "dimensions_of_bonding": 2, "is_polar": true, "nearest_neighbours_Å": {"P–H": 1.42, "P–P": 2.2}, "neighbours": {"P1, P2 and P3": "1 H at 1.42 to 1.43 Å and 2 P at 2.20 to 2.22 Å (P–P–P 105 to 119°)", "P4, P5 and P6": "3 P at 2.20 to 2.24 Å", "P7": "3 P (2 at 2.20 and 1 at 2.28 Å)", "H1, H2 and H3": "1 P at 1.42 to 1.43 Å"}, "lowest_mixture_of_other_formulas": [{"formula": "P15H", "space_group": "P-1", "share_of_atoms": 0.779, "formation_energy_eV_per_atom": -0.005, "structure_is_by_analogy": true}, {"formula": "PH3", "space_group": "Pnma", "share_of_atoms": 0.221, "formation_energy_eV_per_atom": -0.027, "structure_is_from": "our own calculations"}], "energy_above_that_mixture_meV_per_atom": 35}, "notes_on_the_results": {"notes": ["DFT reaches this structure both by itself and after a learned potential has taken the relaxation's first steps. No distortion of lower symmetry was looked for, except any that an order of spins or orbitals brings, so the crystal may be unstable against one.", "The strongest bonds, judged by their lengths, form layers, and the shortest contact between those is P–H at 2.80 Å. Between atoms other than H it is P–P at 3.56 Å.", "No moments survive from a start with parallel spins.", "The band gap is direct, at a point near k = (0.09, 0, −0.19). Here k is in the reciprocal axes of the conventional cell."]}, "run_times": {"relaxation_and_ground_state": ["The learned potential PET-MAD, first guess at the structure, which DFT may not use (14 atoms): 17 s on 4 vCPUs (AMD EPYC).", "r²SCAN+rVV10 single point, 2 runs (14 atoms, 32 k-points, spin-polarised): 8 to 10 s each on 4 vCPUs.", "r²SCAN+rVV10 relaxation, 3 runs (14 atoms): from 9 s (24 k-points, 7 steps) to 70 s (32 k-points, 12 steps) on 4 vCPUs, summing to 88 s.", "r²SCAN+rVV10 relaxation (14 atoms, 150 k-points, 2 steps): 16 s on 16 vCPUs (Intel Xeon).", "r²SCAN+rVV10 single point with band energies, 3 runs (14 atoms, 48 k-points): from 7 s (bands at 42 k-points) to 24 s (bands at 80 k-points) on 4 vCPUs, summing to 51 s.", "Together these used 16 vCPU-minutes."]}}